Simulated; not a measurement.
{"formula": "UBN", "space_group": "Cmcm", "property": "magnetic ground state among collinear orders", "method": {"name": "r²SCAN", "program": "dft", "known_error": "On compounds of Ce, Yb and the actinides in our tests, it told rightly whether a magnet has a net moment or is an antiferromagnet in 29 of 41, and gave moments to 30 of 43 that have no magnetic order."}, "notes": ["The moments are spins alone, and a site's is that within a sphere whose radius is about 0.4 of its atom's shortest bond.", "The values with spin–orbit coupling rest on a further run, with no atom moved and the spins started along c. All the others leave it out.", "A partly filled 5f shell has several states in r²SCAN, and a calculation can end in one that is up to 0.1 eV per atom above the lowest, with another gap and another ranking of the magnetic orders. In our tests, r²SCAN's volumes for metals with moments on uranium ran from 4% too small to 7% too large. In our tests against measurement, r²SCAN bound U₂N₃ too strongly, by 0.12 to 0.15 eV per atom, though it had UN's formation energy right.", "The moments on uranium are the spins alone, without the orbital moment, which opposes the spin and is usually as large or larger. The real moments on uranium, and their order, may be quite different, and in many such metals they vanish.", "The fillings of the 5f orbitals in these states weren't compared, so some of the difference between them may not be a coupling of the spins.", "DFT can miss strong correlation in the 5f bands of uranium, so the real states at the Fermi level may be quite different.", "r²SCAN can give a metal moments that are too large, or that the real one lacks, and can choose the wrong order."], "caution": "Some of these results are doubtful; see the notes after them.", "structure": {"cell": {"a": 3.697, "b": 11.782, "c": 3.281}, "sites": [["U", "4c", 0, 0.1363, 0.25], ["B", "4c", 0, 0.4641, 0.25], ["N", "4c", 0, 0.3362, 0.25]], "relaxed_in": "r²SCAN", "starting_structure": "a measured one from the Crystallography Open Database"}, "values": {"magnetic_order": "antiferromagnetic", "kind_of_order_is_decided_in_this_method": true, "net_moment_μB_per_formula_unit": 0.0, "site_moments_μB": {"U": [1.51, -1.51]}, "with_spin_orbit": {"sizes_of_spin_moments_μB": {"U": 1.32}}, "without_it_on_the_same_k_points": {"sizes_of_spin_moments_μB": {"U": 1.51}}, "list_of_orders": [{"order": "the ground state's order (spins opposed in none of the U–U pairs at 3.29 Å, half at 3.63 Å, all of the other U–U pairs at 3.65 Å and all of the U–U pairs at 4.91 Å)", "energy_meV_per_magnetic_atom": -29}, {"order": "spins opposed in none of the U–U pairs at 3.29 Å, half at 3.63 Å, none of the other U–U pairs at 3.65 Å and all of the U–U pairs at 4.91 Å", "energy_meV_per_magnetic_atom": -3.5}, {"order": "spins opposed in none of the U–U pairs at 3.29 Å, none at 3.63 Å, all of the other U–U pairs at 3.65 Å and none of the U–U pairs at 4.91 Å", "energy_meV_per_magnetic_atom": -2.3}, {"order": "parallel spins", "energy_meV_per_magnetic_atom": 0}]}, "ground_state": {"method": "r²SCAN", "program": "dft", "energy_above_hull_meV_per_atom": 0}, "notes_on_the_results": {"notes": ["By their coarse meshes of k-points, the list's energies can be several meV off.", "Spins are parallel out to 3.28 Å, and opposed in all of the U–U pairs at 3.61 Å and in half at 3.65 Å. The spins form (110) layers 1.0 to 2.6 Å apart, two up and two down. The pairs that N bridges at over 140° are U–N–U at 4.94 Å (165°), all opposed.", "This is the lowest state found from ten collinear starts. The list's distances and energies, per U, are from rougher runs with fewer k-points, on the structure relaxed from parallel spins. With the two compared states relaxed and with the full k-points, this state lies 46 meV per U below parallel spins. The list leaves out further states, from +41 up.", "Spin–orbit coupling takes the ground state's density of states at the Fermi level from 0.28 to 0.35 per eV per atom."]}}